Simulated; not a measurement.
{"formula": "Cs4K3LiBr8", "space_group": "R-3m", "property": "spin–orbit splittings at the band edges", "method": {"name": "r²SCAN with spin–orbit coupling", "program": "dft", "known_error": "In our tests on 11 semiconductors with no atom heavier than tellurium, r²SCAN's split-off energies were typically 5% under the measured ones (in Carrier and Wei, arXiv:cond-mat/0403409), while its gaps are usually too narrow, and its spin splittings have had only one test against measurement (Sakano et al., arXiv:1205.3005)."}, "notes": ["The bands, and so the gap, were made self-consistent with spin–orbit coupling, with no atom moved.", "The crystal has an inversion, which with time reversal keeps every level twofold, so no band's spins are split.", "The remaining notes are on the crystal's structure and ground state.", "The gap of a halide in r²SCAN+rVV10 is typically 25 to 35% too narrow, by our tests."], "caution": "Some of these results are doubtful; see the notes after them.", "values": {"r²SCAN_gap_without_the_coupling_eV": 4.8, "r²SCAN_gap_with_the_coupling_eV": 4.65, "valence_top_at": "Γ", "conduction_bottom_at": "Γ", "valence_spin_splitting_meV": 0, "valence_spin_splitting_coefficient_α_eV_Å": 0, "conduction_spin_splitting_meV": 0, "conduction_spin_splitting_coefficient_α_eV_Å": 0}, "structure": {"cell": {"a": 9.437, "c": 23.997}, "sites": [["Cs", "3a", 0, 0, 0], ["Cs", "9e", 0.5, 0, 0], ["K", "9d", 0.5, 0, 0.5], ["Li", "3b", 0, 0, 0.5], ["Br", "6c", 0, 0, 0.2401], ["Br", "18h", 0.1568, 0.8432, 0.5696]], "relaxed_in": "r²SCAN+rVV10", "starting_structure": "a calculated one from the Alexandria database"}, "ground_state": {"method": "r²SCAN+rVV10", "program": "dft", "energy_above_hull_meV_per_atom": 68, "magnetic_order": "none"}, "notes_on_the_results": {"notes": ["Without the coupling, the valence edge at Γ has three levels within 45 meV. With it, the second pair of levels there lies 42 meV lower than the first, and the third 158 meV lower. The closest fit to one threefold level has a split-off energy of 133 meV. That doesn't count as a value, since without the coupling another level lies only 114 meV beyond them, and may be among those pairs.", "Without the coupling, the conduction edge isn't a threefold level that lies clear of the other bands, so it gets no split-off energy.", "The remaining notes are on the crystal's structure and ground state.", "The crystal's relaxation began in space group C2/m with 16 atoms in the primitive cell, and ended within 0.03 Å of the higher symmetry of space group R-3m."]}, "run_times": {"this_property": ["r²SCAN single point (16 atoms, 16 k-points): 13 s on 4 vCPUs (Intel Xeon).", "r²SCAN single point (16 atoms, 4×4×4 k-mesh): 9 s on 16 vCPUs (Intel Xeon).", "r²SCAN single point with band energies (16 atoms, 16 k-points, bands at 51 k-points): 16 s on 16 vCPUs (Intel Xeon).", "r²SCAN single point with band energies (16 atoms, 16 k-points, bands at 5 k-points): 20 s on 4 vCPUs (Intel Xeon).", "r²SCAN+SOC single point with band energies (16 atoms, 16 k-points, with a search for the band edges over many further k-points): 25 s on 16 vCPUs (Intel Xeon).", "Together these used 16 vCPU-minutes."]}}